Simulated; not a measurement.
{"formula": "Ag2SnTe2S", "space_group": "Cmc2_1", "property": "point defect", "of": {"defect": "Ag vacancy"}, "method": {"name": "r²SCAN+rVV10 supercell at one k-point, searched from several starting structures in PBEsol, corrected for its size, and set against HSE06's band edges", "program": "VASP 6.6.1, with our DFT code for the band edges and the permittivity, and pydefect 0.10.1 for the correction"}, "notes": ["The remaining notes are on the crystal's structure and ground state.", "r²SCAN+rVV10 puts Cu's and Ag's filled d levels too high, so such a compound's gap is typically 0.6 to 1.1 eV too narrow, and can close."], "caution": "Some of these results are doubtful; see the notes after them.", "structure": {"cell": {"a": 13.343, "b": 7.507, "c": 7.085}, "sites": [["Ag", "8b", 0.1448, 0.1743, 0], ["Sn", "4a", 0, 0.3425, 0.4975], ["Te", "8b", 0.1694, 0.1762, 0.6142], ["S", "4a", 0, 0.3503, 0.1368]], "relaxed_in": "r²SCAN+rVV10", "starting_structure": "a calculated one from the Alexandria database"}, "values": {"host_band_gap_eV": 0.59, "stable_charges": [0, -1], "transition_levels": [{"charges": "0/-1", "above_valence_band_eV": 0.07, "below_conduction_band_eV": 0.52, "kind": "shallow acceptor"}], "formation_energy_with_fermi_level_at_valence_band_top_eV": {"0": 0.57, "-1": 0.63}, "formation_energy_with_fermi_level_in_mid_gap_eV": 0.34, "growth_for_these_energies": {"favours_the_defect": "most", "chemical_potentials_from_elements_at_0_K_eV": {"Ag": -0.12}, "in_equilibrium_with": ["the phases into which the crystal would decompose, in its place", "elemental Te", "solid Ag₂Te from the Materials Project"]}}, "ground_state": {"method": "r²SCAN+rVV10", "program": "our DFT code", "energy_above_hull_meV_per_atom": 72, "magnetic_order": "none"}, "notes_on_the_results": {"notes": ["Charges from +1 to −1 were calculated, in a supercell of 48 atoms whose images lie 10.3 Å apart. There, at one mean-value k-point, away from Γ, VASP relaxed six defect structures with PBEsol, and then, with r²SCAN+rVV10, the best at each charge that the defect held. A relaxation stops, often at its first step in the second functional, once it is predicted to gain under 4 meV more in the first or 8 meV in the second, and that gain is counted. One that runs out of steps may have up to 50 meV left. The size correction (after Kumagai and Oba) uses a static permittivity of 12.3 to 13.9 by axis, from our DFT code's perturbation theory with r²SCAN. That functional gives this crystal a direct gap of only 0.28 eV, so the permittivity is a rough one, from a coarse k-mesh that avoids the points of high symmetry.", "Aligned by the mean electrostatic potential, HSE06's valence-band top lies 0.30 eV below r²SCAN+rVV10's, and its conduction-band bottom 0.14 eV above r²SCAN+rVV10's, whose gap is 0.15 eV with the supercell's settings. These values leave out spin–orbit coupling, which narrows the ground state's gap by 0.04 eV. Unless it is said below, a deep level stays put while those edges move, so its depth changes by that edge's shift.", "The level (0/−1) is shallow: no deeper state of its hole was found by a search that began in PBEsol, and a hydrogen-like model with a calculated band mass of 0.8 free-electron masses binds it by roughly 0.066 eV.", "At a charge of −1, its nearest S (at first 2.53 Å away) moves about 0.1 Å inwards, and its 3 nearest Te (at first 2.75 to 2.84 Å away) move about 0.3 Å inwards.", "These energies put the crystal 72 meV per atom above its competing phases of other formulas, so it is taken as level with them, which narrows the chemical potentials' range or fixes them.", "No growth is in equilibrium with so unstable a crystal. Its own atoms' chemical potentials are on average 0.07 eV higher than those that are used, and one element's may be many times that, which would shift the formation energies, but not the levels."], "on_the_method": {"known_error": "This sort of defect wasn't checked systematically, but donors' levels deeper than 0.1 eV were 0.4 eV from measured ones on average, and anion vacancies' 0.6 eV; formation energies were 0.5 eV off for Schottky and Frenkel pairs, nearly all in halides, and a like calculation of neutral oxygen vacancies was 0.8 eV off."}}, "run_times": {"this_property": ["Our DFT code, r²SCAN single point, 2 runs (12 atoms): 15 s (36 k-points) and 29 s (120 k-points) on 4 vCPUs (AMD EPYC).", "Our DFT code, r²SCAN single point with band energies (12 atoms, 72 k-points, bands at 85 k-points): 23 s on 16 vCPUs (AMD EPYC).", "Our DFT code, r²SCAN single point with band energies, 2 runs (12 atoms, 72 k-points): 23 s (bands at 4 k-points) and 27 s (bands at 12 k-points) on 4 vCPUs (AMD EPYC).", "Our DFT code, HSE06 single point with band energies, 2 runs (12 atoms, 48 k-points): 3.9 min (bands at 3 k-points) and 4.5 min (bands at 4 k-points) on 16 vCPUs (AMD EPYC).", "Our DFT code, HSE06 single point (12 atoms, 48 k-points): 3.8 min on 16 vCPUs (AMD EPYC).", "Our DFT code, r²SCAN single point with band energies (12 atoms, 64 k-points, bands at 4 k-points): 20 s on 4 vCPUs (AMD EPYC).", "Our DFT code, r²SCAN DFPT permittivity and Born charges with their ground state (12 atoms, 3×3×3 k-mesh): 4.3 min on 16 vCPUs (AMD EPYC).", "Our DFT code, r²SCAN DFPT Γ-point phonons with their ground state (12 atoms, 3×3×3 k-mesh): 34 min on 16 vCPUs (AMD EPYC).", "pydefect, finite-size charge corrections, 7 runs: 2 to 4 s each on 4 vCPUs (AMD EPYC), summing to 21 s.", "Its runs, timed or not, include those on the perfect crystal, and any on an element, but not those behind its hull of competing phases."]}}